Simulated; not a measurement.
{"formula": "Y2Pd6P", "space_group": "Fm-3m", "property": "Bader charges", "method": {"name": "r²SCAN, with Bader's analysis of the density", "program": "our DFT code", "known_error": "In our tests on over 100 crystals, our DFT code's and VASP's mean charges of an element differed by 0.01 e in the median, and by about 0.3 e at most, in perchlorates, where our DFT code's match a calculation with all the electrons."}, "notes": ["A Bader charge is not an oxidation state: in a salt it's usually smaller, and in an alloy it also counts how the atoms share the space.", "Our own script averages the atoms' charges, and gives any maximum of the density on a bond between two like atoms of a non-metal or metalloid to those atoms.", "Electrons between the atoms, as in an electride, count as an atom's unless the density has a maximum there."], "structure": {"cell": {"a": 8.575}, "sites": [["Y", "8c", 0.25, 0.25, 0.25], ["Pd", "24e", 0.2676, 0, 0], ["P", "4a", 0, 0, 0]], "relaxed_in": "r²SCAN", "starting_structure": "a calculated one from the Alexandria database"}, "values": {"mean_charges_e": {"Y": 1.83, "Pd": -0.6, "P": -0.04}, "mean_basin_volumes_Å3": {"Y": 14.5, "Pd": 19.3, "P": 12.6}}, "ground_state": {"method": "r²SCAN", "program": "our DFT code", "energy_above_hull_meV_per_atom": 62, "magnetic_order": "none"}, "run_times": {"this_property": ["Our DFT code, r²SCAN single point with Bader charges (9 atoms, 8×8×8 k-mesh): 16 s on 4 vCPUs (AMD EPYC)."]}}